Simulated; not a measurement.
{"formula": "YPdTeO6", "space_group": "P-31c", "property": "magnetic ground state among collinear orders", "method": {"name": "r²SCAN", "program": "dft", "known_error": "On insulators without a U in our tests, it told rightly whether a magnet has a net moment or is an antiferromagnet in 124 of 135, missed measured ordered moments by 0.4 μB on average, and gave an order to 9 of 22 that really have none. Its competing phases and elements may have used one too. Put on one zero, their energies agreed within 0.13 meV per atom in nine of ten, but about one magnetic run in fifty ended in another state."}, "notes": ["The moments are spins alone, and a site's is that within a sphere whose radius is about 0.4 of its atom's shortest bond.", "The values with spin–orbit coupling rest on a further run, with no atom moved and the spins started along c. All the others leave it out."], "caution": "Some of these results are doubtful; see the notes after them.", "values": {"magnetic_order": "antiferromagnetic", "kind_of_order_is_decided_in_this_method": true, "net_moment_μB_per_formula_unit": 0.0, "site_moments_μB": {"Pd": [0.57, -0.57], "O": [0.08, -0.08, 0.0]}, "with_spin_orbit": {"sizes_of_spin_moments_μB": {"Pd": 0.57}}, "without_it_on_the_same_k_points": {"sizes_of_spin_moments_μB": {"Pd": 0.57}}, "list_of_orders_from_another_structure_or_filling": [{"order": "the ground state's order (spins opposed in none of the Pd–Pd pairs at 5.17 Å, none at 5.29 Å and all at 5.66 Å)", "energy_meV_per_magnetic_atom": -1.1}, {"order": "spins opposed in all of the Pd–Pd pairs at 5.17 Å, half at 5.29 Å and half at 5.66 Å", "energy_meV_per_magnetic_atom": -0.7}, {"order": "spins opposed in none of the Pd–Pd pairs at 5.17 Å, all at 5.29 Å and none at 5.66 Å", "energy_meV_per_magnetic_atom": -0.4}, {"order": "spins opposed in all of the Pd–Pd pairs at 5.17 Å, half at 5.29 Å and all at 5.66 Å", "energy_meV_per_magnetic_atom": -0.1}, {"order": "parallel spins", "energy_meV_per_magnetic_atom": 0}]}, "structure": {"cell": {"a": 5.25, "c": 9.664}, "sites": [["Y", "2b", 0, 0, 0], ["Pd", "2c", "1/3", "2/3", 0.25], ["Te", "2d", "2/3", "1/3", 0.25], ["O", "12i", 0.024, 0.3674, 0.6377]], "relaxed_in": "r²SCAN", "starting_structure": "a calculated one from the Alexandria database"}, "ground_state": {"method": "r²SCAN", "program": "dft", "energy_above_hull_meV_per_atom": 16}, "notes_on_the_results": {"notes": ["By their coarse meshes of k-points, the list's energies can be several meV off.", "The runs in the list of orders had another structure, spin state or filling of the orbitals than the ground state, so their energies don't measure the coupling of its spins.", "Spins are parallel out to 5.25 Å, and opposed in all of the Pd–Pd pairs at 5.70 Å and in all at 7.75 Å. The spins form alternating (001) layers, 4.8 Å apart.", "This is the lowest state found from 15 collinear starts. The list's distances and energies, per Pd, are from rougher runs with fewer k-points, on one structure close to the final one. With the two compared states relaxed and with the full k-points, this state lies 1.1 meV per Pd below parallel spins. The list leaves out further states, from +0.2 up.", "Parallel spins gain 164 meV per Pd on leaving the crystal's symmetry, under which the electrons share a degenerate level's orbitals equally. That comes from filling some of those orbitals rather than others, together with the distortion, and mostly from the filling if the atoms hardly move. The comparison of the orders allows for it.", "A distortion to a lower symmetry strains the crystal by up to 1.9% and shifts atoms by up to 0.07 Å, which is averaged out in the structure that is given. Before that averaging, Pd has 6 O (2 at 2.00, 2 at 2.13 and 2 at 2.16 Å).", "Without a U, the gap in r²SCAN of a compound with moments on an open d shell can be several times too narrow."]}}